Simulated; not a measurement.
{"formula": "Ca3SiO", "space_group": "Imma", "property": "relaxed structure and formation energy", "method": {"name": "r²SCAN", "program": "dft", "known_error": "On compounds other than oxides and halides in our tests, it missed measured formation enthalpies by 0.06 eV per atom and volumes by 1.6% on average."}, "notes": ["A learned potential took the relaxation's first steps, and DFT finished it. No distortion of lower symmetry was looked for, except any that an order of spins or orbitals brings, so the crystal may be unstable against one.", "The hull is built from a list of measured and predicted phases of these elements, in the same method. Most of those were relaxed by a learned potential and then loosely by DFT, which in a few left the potential's cell as it was.", "A label such as Ca1 counts that element's sites, in the structure's order.", "The formation energy is relative to fcc Ca, diamond Si and O₂ molecules."], "caution": "Some of these results are doubtful; see the notes after them.", "values": {"formation_energy_eV_per_atom": -1.64, "energy_above_hull_meV_per_atom": 0, "cohesive_energy_eV_per_atom": 4.39, "band_gap_eV": 0.3, "gap_is_direct": true, "least_direct_gap_eV": 0.3, "density_g_per_cm3": 2.63, "volume_Å3_per_atom": 20.75, "magnetic_order": "none", "dimensions_of_bonding": 3, "is_polar": false, "nearest_neighbours_Å": {"Ca–O": 2.36, "Ca–Si": 3.09}, "neighbours": {"Ca1": "2 O at 2.36 Å (168° apart), 4 Si (1 at 3.09, 2 at 3.33 and 1 at 3.57 Å) and 8 Ca at 3.34 Å", "Ca2": "2 O at 2.36 Å (172° apart), 4 Si (2 at 3.20 and 2 at 3.45 Å) and 8 Ca (2 at 3.32, 4 at 3.34 and 2 at 3.35 Å)", "Si": "12 Ca at 3.09 to 3.57 Å", "O": "6 Ca at 2.36 Å [OCa₆ octahedron]"}, "lowest_mixture_of_other_formulas": [{"formula": "Ca2Si", "space_group": "Pnma", "share_of_atoms": 0.6, "formation_energy_eV_per_atom": -0.544, "structure_is_from": "the Materials Project"}, {"formula": "CaO", "space_group": "Fm-3m", "share_of_atoms": 0.4, "formation_energy_eV_per_atom": -3.219, "structure_is_from": "the Materials Project"}], "energy_above_that_mixture_meV_per_atom": -26}, "measured": ["Measured at an unlisted temperature, in space group Pnma: a = 6.666 Å, b = 9.426 Å and c = 6.676 Å (Velden and Jansen, Zeitschrift für anorganische und allgemeine Chemie 630, 234, 2004; COD 1535961). The relaxed volume is 1.1% smaller. The relaxed crystal is more symmetric than the measured one: its cell's shape differs by strains of up to 0.1%, and its atoms are displaced by up to 0.11 Å. The measured crystal has twice as many atoms in its primitive cell.", "Measured: band gap 0.87 eV (powder, diffuse reflectance).", "Measured on Ca3SiO (Pnma): volume 20.98 Å³/atom (diffraction)."], "structure": {"cell": {"a": 6.637, "b": 9.388, "c": 6.66}, "sites": [["Ca", "4e", 0, 0.25, 0.0368], ["Ca", "8g", 0.25, 0.5185, 0.25], ["Si", "4e", 0, 0.25, 0.5011], ["O", "4a", 0, 0, 0]], "relaxed_in": "r²SCAN", "before_relaxation": {"source": "a calculated one from the Materials Project", "space_group": "Imma", "cell": {"a": 6.65, "b": 9.41, "c": 6.67}, "sites": [["Ca", "4e", 0, 0.25, 0.0339], ["Ca", "8g", 0.25, 0.5173, 0.25], ["Si", "4e", 0, 0.25, 0.5011], ["O", "4a", 0, 0, 0]]}}, "notes_on_the_results": {"notes": ["With a gap as narrow as this crystal's, r²SCAN can put the wrong valley lowest, as it does in Ge.", "Another structure of this formula, a measured one (COD 1535961) in space group Pnma, is level with the crystal, and has nearly the same volume.", "The relaxed crystal is itself among the listed phases, one from the Materials Project, and the Materials Project or the COD lists a sample in its space group.", "No moments survive from a start with parallel spins.", "The band gap is direct, at Γ.", "In r²SCAN, a gap as narrow as this crystal's is often half the real one, or less."]}, "run_times": {"relaxation_and_ground_state": ["r²SCAN single point, 4 runs (10 atoms): from 5 s (4×4×4 k-mesh, light settings) to 14 s (48 k-points, spin-polarised) on 4 vCPUs (AMD EPYC), summing to 32 s.", "r²SCAN relaxation (10 atoms, 108 k-points, 4 steps): 14 s on 4 vCPUs (AMD EPYC).", "r²SCAN single point with band energies (10 atoms, 5×5×5 k-mesh, bands at 95 k-points): 6 s on 16 vCPUs (AMD EPYC).", "r²SCAN single point with band energies, 3 runs (10 atoms, 5×5×5 k-mesh, bands at 4 k-points): 7 to 16 s each on 4 vCPUs, summing to 38 s.", "Together these used 7.2 vCPU-minutes."]}}